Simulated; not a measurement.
{"formula": "PdS", "space_group": "P4_2/m", "property": "point defect", "of": {"defect": "interstitial Pd"}, "method": {"name": "HSE06 supercell at one k-point, with the atoms held where r²SCAN left them after a search in PBEsol, and corrected for its size", "program": "VASP 6.6.1, with our DFT code for the band gap and the permittivities, our DFT code for the step to the valence-band top, and pydefect 0.10.1 for the correction", "known_error": "This sort of defect wasn't checked systematically, but donors' levels deeper than 0.1 eV were 0.3 eV from measured ones on average, and anion vacancies' 0.5 eV. Any check of this hybrid's levels against measurement, here or in the notes, used r²SCAN's step from the supercell's highest filled level to the valence-band top. None was repeated with the hybrid's own step, which is used here. That step is calculated in our DFT code, and is taken to be the same in VASP."}, "notes": ["Charges from +4 to 0 were calculated, in a supercell of 64 atoms whose images lie 11.3 Å apart. There, at one mean-value k-point, away from Γ, VASP relaxed 15 defect structures with PBEsol, and then, with r²SCAN, the best at each charge that the defect held. A relaxation stops, often at its first step in the second functional, once it is predicted to gain under 4 meV more in the first or 8 meV in the second, and that gain is counted. One that runs out of steps may have up to 50 meV left. The size correction (after Kumagai and Oba) uses a static permittivity of 18 to 20 by axis, from our DFT code's perturbation theory with r²SCAN. That functional gives this crystal a direct gap of only 0.29 eV, so the permittivity is a rough one, from a coarse k-mesh that avoids the points of high symmetry.", "Each charge's spin was chosen in PBEsol, at a k-point that splits degenerate levels, so a higher one may be the true one. Only its likeliest places were calculated, so a lower one may have been missed. Only the nearest neighbours are listed, so longer bonds may be left out."], "caution": "Some of these results are doubtful; see the notes after them.", "values": {"host_band_gap_eV": 0.85, "stable_charges": [1, 0], "further_charges_may_be_stable": true, "transition_levels": [{"charges": "+1/0", "above_valence_band_eV": null, "below_conduction_band_eV": null}]}, "structure": {"cell": {"a": 6.474, "c": 6.636}, "sites": [["Pd", "2c", 0, 0.5, 0], ["Pd", "2e", 0, 0, 0.25], ["Pd", "4j", 0.4681, 0.2573, 0], ["S", "8k", 0.193, 0.3079, 0.2287]], "relaxed_in": "r²SCAN", "starting_structure": "a measured one from the Crystallography Open Database"}, "ground_state": {"method": "r²SCAN", "program": "our DFT code", "energy_above_hull_meV_per_atom": 0, "magnetic_order": "none"}, "notes_on_the_results": {"notes": ["VASP then ran HSE06 on five of the defect's structures and on the perfect cell, with the atoms held. Those are the states that were stable in r²SCAN or might become so, and the hybrid hasn't tested any other charge. The valence-band top is the perfect cell's highest level, moved by HSE06's own step from its k-point to the true top, and the gap of 0.9 eV is HSE06's by our DFT code. The step from the perfect cell's highest filled level to the valence-band top is 0.13 eV, by two HSE06 runs in our DFT code on r²SCAN's structures: the perfect supercell at its one k-point, and the crystal's own cell on a k-mesh. Having only one k-point shifts that level, usually downwards through the exact exchange, and counting the step from it cancels that error.", "A carrier that is widely spread in r²SCAN isn't shown to be localised in the hybrid. In so small a cell its exchange with itself and the size correction then make its level too deep, so that isn't settled.", "As the Fermi level rises through the gap, the defect's charge goes from +1 to 0. (+1/0) isn't settled, and came out 0.75 eV above the valence-band top and 0.10 eV below the conduction-band bottom. No negative state was found to be stable in the gap.", "Counting from the valence-band top, the study from r²SCAN's energies, in the same gap, has (+4/+3) at 0.21 eV; (+3/+1) at 0.22 eV; (+1/0) not settled. Not all of that study's levels are settled.", "At a charge of +1, with one unpaired electron and 42% of the atoms' spin on one Pd, it has 2 S at 2.24 Å and 3 Pd at 2.53 to 2.67 Å. At a charge of 0, it has 2 S at 2.23 Å and 3 Pd at 2.53 to 2.66 Å.", "Where Pd has a partly filled d or f shell, its levels are less sure, since its structures and spins are r²SCAN's, and a hybrid too can misplace such a shell. This method has missed carriers that trap themselves on low-spin Co in its oxides, so it may miss one on Pd here, and a level near a band edge may in truth be deeper. No run was made at a negative charge, since the search stops where PBEsol shows no level of the defect's own for more electrons, so such a state isn't ruled out.", "The remaining notes are on the crystal's structure and ground state.", "In r²SCAN, a gap as narrow as this crystal's is often half the real one, or less."]}, "run_times": {"this_property": ["Our DFT code, r²SCAN single point (16 atoms, 36 k-points): 7 s on 4 vCPUs (Intel Xeon 6975P-C).", "Our DFT code, HSE06 single point with band energies (16 atoms, 54 k-points, bands at 4 k-points): 82 s on 16 vCPUs (AMD EPYC).", "Our DFT code, HSE06 single point (16 atoms, 54 k-points): 77 s on 16 vCPUs (Intel Xeon).", "Our DFT code, r²SCAN single point with band energies (16 atoms, 5×5×5 k-mesh, bands at 4 k-points): 16 s on 4 vCPUs (Intel Xeon Platinum 8488C).", "Our DFT code, r²SCAN DFPT permittivity and Born charges with their ground state (16 atoms, 32 k-points): 11 min on 4 vCPUs (Intel Xeon Platinum 8488C).", "Our DFT code, r²SCAN DFPT Γ-point phonons with their ground state (16 atoms, 32 k-points): 68 min on 4 vCPUs (Intel Xeon Platinum 8259CL).", "pydefect, finite-size charge corrections, 19 runs: 2 to 3 s each on 4 vCPUs (AMD EPYC), summing to 46 s.", "Our DFT code, HSE06 single point of the perfect supercell for the step to the valence-band top (64 atoms, 1 k-point): 34 s on 16 vCPUs (Intel Xeon).", "Our DFT code, HSE06 single point with band edges for the step to the valence-band top (16 atoms, 64 k-points): 33 s on 16 vCPUs (Intel Xeon).", "Its runs, timed or not, include those on the perfect crystal, and the semilocal search for the defect's structures."]}}